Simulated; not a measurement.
{"material": "amorphous Ta₀.₉Be₀.₁O₂.₃₅ on monolayer MoS₂", "family": "amorphous insulators on monolayer channels", "design": {"channel": "MoS2", "host": "Ta", "guest": "Be", "share": 0.1, "nitrogen": 0}, "what": "one periodic stack of amorphous Ta₀.₉Be₀.₁O₂.₃₅ and monolayer MoS₂, with two interfaces", "formula": "Be3Mo12Ta30H8O82S24", "method": "A stack is periodic, with one perfect trigonal prismatic sheet of 12 formula units between the two faces of a film of the insulator. The film was melted and quenched alone by the learned potential PET-MAD, with every mass set to 25 u, and four hydrogens on each face, which extra anions balance (two H₂O in an oxide). Restraints kept it within 21 Å, the anions apart, and each hydrogen on an anion near its face. That potential, with D3's dispersion, laid the sheet on the film and set the stack's height. Then r²SCAN+rVV10 relaxed its atoms for up to about eight steps at Γ, and r²SCAN at one other k-point lined up the sheet and the film's middle by the potentials at their atoms. The insulator's edges are medians over 6 cells of the glass alone, which PET-MAD quenched and r²SCAN relaxed. They are from PBE0 with 1/ε∞ of exact exchange, in one snapshot of PET-MAD's zero-point and 300 K vibrations. The sheet is cut from the 2H crystal, as r²SCAN+rVV10 relaxes that. Its edges are the free sheet's in HSE06, each moved as spin–orbit coupling moves r²SCAN's. The code is our DFT code, but for the crystal, the spin–orbit shifts and the glass's ε∞, which are VASP's.", "check_against_measurements": {"summary": "This method failed its check, against 20 barriers for holes by photoemission on MoS₂ and WS₂ of one or more layers. A change of insulator was 1.31 eV off (root mean square), where 0.5 was allowed and predicting no change gives 1.28. The values were 1.0 eV off, and the worst, one each of TiO₂ and ZnO, 2.5 eV. Three changes of channel on silica were 0.95 eV off, against 0.57. Six conduction edges by internal photoemission were from 0.4 eV too low to 1.4 eV too high. These figures are from before hydrogen was tethered to the anions in the melt. The channel's gap, which the barrier for electrons subtracts, is unchecked, as are the density, the permittivity and the bonds.", "properties": {}}, "caveats": ["The barriers rest on the dipoles of the film's faces, which the potential and the assumed amount of hydrogen set, and the standard errors leave that out. The potential feels no long-range field, and nothing keeps a film unpolarised. So a stack's barriers are for the film's middle, between faces whose own can differ by 2 eV. An insulator that is grown on a sheet may meet it quite differently, and its screening of the sheet's gap isn't included.", "A stack has a gap if r²SCAN gives it over 0.3 eV at its one k-point. The others are averaged in, and the mean is unsound if they are the majority.", "By our own rule, a cell is partly crystallised if its cations' strongest Bragg peak is over half a perfect crystal's. Glassy ones have 0.15 to 0.4 of it, and some lie between.", "The hybrid's gaps of these glasses can miss those of real films by about 2 eV either way. Silica's is 9.9 eV against a measured 8.9 (Afanas'ev and Stesmans, 2000).", "The quick quench leaves defects in some films, such as molecules of water, or silicon with under four anions."], "this_stack": {"electron_barrier_ev": 0.838, "hole_barrier_ev": 2.539, "r2scan_gap_at_one_k_point_ev": 2.127}, "mean_of_all_stacks": {"electron_barrier_ev": 1.167, "hole_barrier_ev": 2.209, "percent_with_a_gap": 100.0}, "partly_crystallised": false, "strongest_bragg_peak_of_the_cations": 0.357, "closest_pair_across_without_hydrogen": {"atoms": "S–O", "angstrom": 2.86}, "hydrogens_on_no_anion": 0, "oxygens_with_two_or_more_hydrogens": 2, "quench_ps": 14.1, "structure_from_learned_potential": {"lattice_angstrom": [[11.0, 0.0, 0.0], [-5.5, 9.526, 0.0], [0.0, 0.0, 25.83]], "sites_fractional": [["Mo", 0.1555, 0.6876, 0.0671], ["S", 0.8224, 0.355, 0.0071], ["S", 0.8211, 0.3543, 0.1276], ["Mo", 0.3214, 0.0211, 0.0668], ["S", 0.9883, 0.6878, 0.0074], ["S", 0.989, 0.6881, 0.1271], ["Mo", 0.1544, 0.1883, 0.0675], ["S", 0.8199, 0.8561, 0.0088], ["S", 0.8214, 0.8547, 0.1283], ["Mo", 0.3207, 0.5205, 0.0673], ["S", 0.9873, 0.1876, 0.0077], ["S", 0.9887, 0.1889, 0.1281], ["Mo", 0.488, 0.8543, 0.0672], ["S", 0.1544, 0.5204, 0.0072], ["S", 0.155, 0.5214, 0.1275], ["Mo", 0.4874, 0.3551, 0.0669], ["S", 0.1537, 0.0214, 0.0071], ["S", 0.1554, 0.0218, 0.1274], ["Mo", 0.654, 0.6876, 0.068], ["S", 0.3201, 0.3542, 0.0069], ["S", 0.3215, 0.3548, 0.1274], ["Mo", 0.8211, 0.0221, 0.0684], ["S", 0.488, 0.6875, 0.0073], ["S", 0.4868, 0.6876, 0.1277], ["Mo", 0.6549, 0.1881, 0.067], ["S", 0.3217, 0.854, 0.0068], ["S", 0.322, 0.8548, 0.1271], ["Mo", 0.8213, 0.5207, 0.0674], ["S", 0.4884, 0.1889, 0.0068], ["S", 0.4882, 0.1897, 0.1263], ["Mo", 0.9878, 0.8547, 0.0675], ["S", 0.655, 0.5221, 0.0073], ["S", 0.6539, 0.5202, 0.1276], ["Mo", 0.9883, 0.3543, 0.0676], ["S", 0.6553, 0.0209, 0.0073], ["S", 0.6533, 0.0215, 0.1278], ["Ta", 0.1223, 0.7312, 0.6252], ["O", 0.1689, 0.9694, 0.8692], ["O", 0.4905, 0.3293, 0.3791], ["Ta", 0.5455, 0.5111, 0.613], ["Ta", 0.6937, 0.4826, 0.4927], ["O", 0.8234, 0.2106, 0.6064], ["Be", 0.0316, 0.656, 0.4907], ["O", 0.8058, 0.2241, 0.3715], ["O", 0.3067, 0.2742, 0.8584], ["O", 0.7922, 0.5917, 0.7281], ["O", 0.2142, 0.4655, 0.8563], ["Ta", 0.9704, 0.9232, 0.8562], ["O", 0.3254, 0.9996, 0.4837], ["O", 0.7859, 0.3437, 0.6833], ["O", 0.5855, 0.152, 0.437], ["O", 0.232, 0.1405, 0.6829], ["Ta", 0.2917, 0.5894, 0.7974], ["O", 0.0073, 0.6556, 0.3463], ["Ta", 0.8453, 0.6203, 0.3161], ["O", 0.1578, 0.3255, 0.4375], ["O", 0.0169, 0.1408, 0.3431], ["O", 0.2412, 0.3804, 0.7706], ["O", 0.6616, 0.6865, 0.6526], ["O", 0.9025, 0.4827, 0.7931], ["Ta", 0.7886, 0.3675, 0.608], ["O", 0.8513, 0.6057, 0.243], ["O", 0.6759, 0.0753, 0.7996], ["Ta", 0.1245, 0.2669, 0.8351], ["O", 0.6401, 0.3055, 0.7773], ["Ta", 0.756, 0.7549, 0.7155], ["O", 0.0633, 0.4307, 0.377], ["O", 0.8952, 0.7997, 0.911], ["Ta", 0.9794, 0.2387, 0.3934], ["O", 0.9344, 0.8399, 0.2999], ["O", 0.1923, 0.0651, 0.5802], ["O", 0.1607, 0.637, 0.7849], ["Ta", 0.5053, 0.1277, 0.5043], ["O", 0.1986, 0.9177, 0.3655], ["O", 0.6121, 0.0198, 0.5146], ["O", 0.7289, 0.541, 0.8853], ["O", 0.7363, 0.4191, 0.4305], ["O", 0.3521, 0.8403, 0.3041], ["O", 0.4905, 0.4307, 0.7034], ["O", 0.0785, 0.0848, 0.7908], ["O", 0.9446, 0.7749, 0.8079], ["Ta", 0.6624, 0.2747, 0.3773], ["Ta", 0.1446, 0.0117, 0.737], ["O", 0.4563, 0.7608, 0.8149], ["O", 0.2278, 0.0878, 0.2951], ["O", 0.9606, 0.2675, 0.8127], ["O", 0.9777, 0.7839, 0.6043], ["Ta", 0.3583, 0.1252, 0.6268], ["Ta", 0.583, 0.6718, 0.3964], ["O", 0.7959, 0.919, 0.8365], ["O", 0.2461, 0.1481, 0.4239], ["O", 0.6914, 0.3317, 0.5395], ["Ta", 0.3531, 0.0082, 0.2986], ["O", 0.2525, 0.9112, 0.6436], ["O", 0.9689, 0.4989, 0.5954], ["O", 0.1165, 0.3402, 0.6764], ["Ta", 0.3341, 0.1248, 0.8468], ["O", 0.3727, 0.5064, 0.6296], ["Ta", 0.1501, 0.949, 0.4451], ["O", 0.6126, 0.558, 0.5472], ["O", 0.7098, 0.6552, 0.3543], ["O", 0.5129, 0.1273, 0.3357], ["O", 0.4725, 0.2907, 0.4874], ["O", 0.3612, 0.6089, 0.7245], ["O", 0.4689, 0.0947, 0.5776], ["O", 0.5775, 0.5366, 0.4502], ["O", 0.4243, 0.3106, 0.6031], ["O", 0.6651, 0.8232, 0.4453], ["O", 0.1799, 0.8618, 0.2407], ["Ta", 0.2068, 0.5259, 0.4299], ["O", 0.9828, 0.0744, 0.6197], ["Ta", 0.9905, 0.6608, 0.7604], ["O", 0.5037, 0.1986, 0.6796], ["O", 0.4421, 0.0771, 0.233], ["O", 0.8827, 0.1288, 0.4558], ["Be", 0.3785, 0.7635, 0.3469], ["Ta", 0.3866, 0.3384, 0.4296], ["O", 0.4842, 0.134, 0.8833], ["Ta", 0.0023, 0.944, 0.5725], ["Ta", 0.6517, 0.8912, 0.7922], ["O", 0.3179, 0.5938, 0.4986], ["O", 0.954, 0.8871, 0.7096], ["Ta", 0.7423, 0.9758, 0.4906], ["Ta", 0.1791, 0.5616, 0.547], ["O", 0.0378, 0.9282, 0.5024], ["Ta", 0.6384, 0.3688, 0.7116], ["O", 0.3806, 0.5154, 0.402], ["O", 0.1589, 0.8541, 0.7506], ["O", 0.8743, 0.6153, 0.5032], ["O", 0.8217, 0.9318, 0.5446], ["Be", 0.1386, 0.7443, 0.382], ["O", 0.7393, 0.4239, 0.3248], ["Ta", 0.063, 0.9886, 0.3367], ["O", 0.1088, 0.3608, 0.563], ["O", 0.241, 0.6492, 0.6125], ["O", 0.0377, 0.6458, 0.688], ["Ta", 0.3177, 0.436, 0.699], ["O", 0.7225, 0.9183, 0.7245], ["O", 0.687, 0.4597, 0.633], ["O", 0.9916, 0.9319, 0.4048], ["O", 0.1326, 0.7117, 0.5425], ["O", 0.7545, 0.2951, 0.8785], ["O", 0.0666, 0.5198, 0.4792], ["O", 0.6455, 0.7016, 0.7746], ["O", 0.0314, 0.1169, 0.8834], ["Ta", 0.0081, 0.2505, 0.6189], ["O", 0.5116, 0.7555, 0.3544], ["Ta", 0.7912, 0.2813, 0.8129], ["O", 0.3324, 0.1116, 0.776], ["O", 0.2603, 0.6935, 0.3895], ["O", 0.0967, 0.7554, 0.4415], ["H", 0.1791, 0.9159, 0.2111], ["H", 0.5293, 0.1642, 0.2299], ["H", 0.9074, 0.6908, 0.2237], ["H", 0.2058, 0.7957, 0.2276], ["H", 0.5883, 0.1927, 0.8859], ["H", 0.834, 0.6952, 0.9055], ["H", 0.7173, 0.5522, 0.8489], ["H", 0.7482, 0.4637, 0.8875]]}, "structure_after_r2scan": {"lattice_angstrom": [[11.0, 0.0, 0.0], [-5.5, 9.526, 0.0], [0.0, 0.0, 25.83]], "sites_fractional": [["Mo", 0.1685, 0.7623, 0.0639], ["S", 0.8347, 0.4299, 0.0028], ["S", 0.834, 0.4284, 0.1238], ["Mo", 0.3346, 0.0961, 0.063], ["S", 0.0029, 0.7621, 0.0039], ["S", 0.001, 0.7628, 0.124], ["Mo", 0.1679, 0.2627, 0.0631], ["S", 0.8347, 0.9307, 0.0032], ["S", 0.8351, 0.9302, 0.1239], ["Mo", 0.3348, 0.5959, 0.0635], ["S", 0.0011, 0.2632, 0.0027], ["S", 0.0017, 0.263, 0.1237], ["Mo", 0.5015, 0.9295, 0.0634], ["S", 0.1682, 0.5962, 0.003], ["S", 0.1682, 0.5956, 0.1242], ["Mo", 0.5011, 0.4296, 0.0634], ["S", 0.1677, 0.0958, 0.0024], ["S", 0.1683, 0.0961, 0.1236], ["Mo", 0.6685, 0.7632, 0.0636], ["S", 0.3346, 0.4296, 0.0027], ["S", 0.3343, 0.429, 0.1237], ["Mo", 0.8347, 0.0967, 0.0635], ["S", 0.5016, 0.7627, 0.003], ["S", 0.5015, 0.7629, 0.1239], ["Mo", 0.6678, 0.2627, 0.063], ["S", 0.3344, 0.9285, 0.0028], ["S", 0.3346, 0.93, 0.1235], ["Mo", 0.8342, 0.5955, 0.0637], ["S", 0.5013, 0.2636, 0.0027], ["S", 0.5011, 0.2626, 0.1236], ["Mo", 0.0013, 0.9297, 0.0633], ["S", 0.6678, 0.5962, 0.0034], ["S", 0.6675, 0.596, 0.1241], ["Mo", 0.0012, 0.4295, 0.0634], ["S", 0.6678, 0.0958, 0.0027], ["S", 0.6679, 0.0965, 0.1238], ["Ta", 0.1188, 0.7105, 0.6271], ["O", 0.1548, 0.9465, 0.8725], ["O", 0.4909, 0.3085, 0.38], ["Ta", 0.5389, 0.4883, 0.6144], ["Ta", 0.6918, 0.4616, 0.4941], ["O", 0.8116, 0.1847, 0.6083], ["Be", 0.0297, 0.6338, 0.493], ["O", 0.8041, 0.2027, 0.3721], ["O", 0.2945, 0.2486, 0.8611], ["O", 0.785, 0.5703, 0.7288], ["O", 0.2052, 0.443, 0.8563], ["Ta", 0.9577, 0.9017, 0.8581], ["O", 0.3266, 0.9793, 0.4851], ["O", 0.7817, 0.3234, 0.6854], ["O", 0.5873, 0.135, 0.4387], ["O", 0.2295, 0.1246, 0.6855], ["Ta", 0.2832, 0.5662, 0.7968], ["O", 0.0109, 0.6382, 0.3469], ["Ta", 0.8498, 0.6032, 0.3162], ["O", 0.1563, 0.3037, 0.4392], ["O", 0.0173, 0.1223, 0.3442], ["O", 0.2347, 0.3547, 0.7716], ["O", 0.6558, 0.6651, 0.6522], ["O", 0.8946, 0.4627, 0.7947], ["Ta", 0.7829, 0.3441, 0.6098], ["O", 0.8547, 0.5883, 0.2434], ["O", 0.6661, 0.0536, 0.7983], ["Ta", 0.1159, 0.2454, 0.8361], ["O", 0.6317, 0.2862, 0.779], ["Ta", 0.7501, 0.7366, 0.7151], ["O", 0.0599, 0.4104, 0.3809], ["O", 0.8688, 0.7774, 0.9113], ["Ta", 0.9762, 0.2167, 0.3949], ["O", 0.9397, 0.8226, 0.3015], ["O", 0.1888, 0.0418, 0.5828], ["O", 0.1522, 0.6139, 0.7844], ["Ta", 0.5073, 0.1062, 0.5061], ["O", 0.2012, 0.8968, 0.3677], ["O", 0.6069, 0.9943, 0.5155], ["O", 0.714, 0.5168, 0.8865], ["O", 0.7365, 0.399, 0.4321], ["O", 0.3506, 0.8189, 0.3063], ["O", 0.4856, 0.4097, 0.7031], ["O", 0.0695, 0.0621, 0.792], ["O", 0.9355, 0.752, 0.8098], ["Ta", 0.6628, 0.2569, 0.3782], ["Ta", 0.1412, 0.9925, 0.7394], ["O", 0.4472, 0.7379, 0.814], ["O", 0.2323, 0.0688, 0.2983], ["O", 0.9534, 0.2461, 0.8115], ["O", 0.9739, 0.7622, 0.6059], ["Ta", 0.3559, 0.1039, 0.6288], ["Ta", 0.5834, 0.6497, 0.3965], ["O", 0.7872, 0.9002, 0.8344], ["O", 0.2449, 0.126, 0.4236], ["O", 0.6885, 0.308, 0.54], ["Ta", 0.3559, 0.989, 0.2991], ["O", 0.2478, 0.8896, 0.6471], ["O", 0.9655, 0.4719, 0.5978], ["O", 0.1064, 0.3161, 0.6777], ["Ta", 0.3229, 0.0996, 0.8509], ["O", 0.3631, 0.4786, 0.6301], ["Ta", 0.1523, 0.9274, 0.4463], ["O", 0.6069, 0.5331, 0.5485], ["O", 0.7127, 0.635, 0.3548], ["O", 0.5145, 0.1073, 0.3372], ["O", 0.4717, 0.2697, 0.4883], ["O", 0.3498, 0.5809, 0.7241], ["O", 0.4664, 0.0734, 0.5796], ["O", 0.5784, 0.516, 0.4506], ["O", 0.4197, 0.2867, 0.6039], ["O", 0.6628, 0.8029, 0.4442], ["O", 0.1896, 0.8408, 0.2395], ["Ta", 0.2067, 0.5033, 0.4326], ["O", 0.9777, 0.0533, 0.6196], ["Ta", 0.982, 0.6403, 0.7617], ["O", 0.4997, 0.177, 0.6816], ["O", 0.4469, 0.0621, 0.2344], ["O", 0.8804, 0.1074, 0.4567], ["Be", 0.377, 0.739, 0.3478], ["Ta", 0.3864, 0.3161, 0.4309], ["O", 0.4718, 0.1086, 0.8884], ["Ta", 0.9995, 0.9217, 0.5732], ["Ta", 0.6419, 0.8699, 0.7908], ["O", 0.3162, 0.5712, 0.5015], ["O", 0.9491, 0.8657, 0.7114], ["Ta", 0.739, 0.953, 0.4909], ["Ta", 0.1761, 0.5377, 0.5497], ["O", 0.0396, 0.9082, 0.5035], ["Ta", 0.6346, 0.3502, 0.7131], ["O", 0.3795, 0.4934, 0.4045], ["O", 0.1519, 0.8325, 0.7526], ["O", 0.8724, 0.5938, 0.5052], ["O", 0.8188, 0.9081, 0.5443], ["Be", 0.1403, 0.7233, 0.3841], ["O", 0.7422, 0.4058, 0.3264], ["Ta", 0.0654, 0.9712, 0.3388], ["O", 0.1027, 0.3356, 0.5641], ["O", 0.2385, 0.629, 0.6147], ["O", 0.0302, 0.6242, 0.6891], ["Ta", 0.3073, 0.4067, 0.6998], ["O", 0.7155, 0.8972, 0.7231], ["O", 0.6813, 0.4367, 0.634], ["O", 0.9922, 0.9099, 0.4062], ["O", 0.1278, 0.6885, 0.5452], ["O", 0.7475, 0.2705, 0.8786], ["O", 0.0654, 0.4973, 0.482], ["O", 0.6378, 0.6805, 0.7737], ["O", 0.0187, 0.0952, 0.884], ["Ta", 0.9985, 0.2275, 0.62], ["O", 0.5078, 0.7255, 0.3528], ["Ta", 0.7834, 0.2592, 0.8131], ["O", 0.3242, 0.0885, 0.7798], ["O", 0.2614, 0.6709, 0.3914], ["O", 0.0963, 0.7326, 0.4434], ["H", 0.2102, 0.8869, 0.2059], ["H", 0.5274, 0.1536, 0.2292], ["H", 0.911, 0.6675, 0.2211], ["H", 0.208, 0.7637, 0.2355], ["H", 0.5754, 0.1667, 0.889], ["H", 0.8124, 0.6718, 0.9068], ["H", 0.7093, 0.5304, 0.8497], ["H", 0.739, 0.4436, 0.8891]]}, "definitions": "The barrier for holes is the channel's valence edge less the insulator's, and that for electrons is the insulator's conduction edge less the channel's. By our own rule, the glass's valence edge passes over one filled level for every 20 anions, which in oxides usually puts it 0.2 to 0.7 eV under the highest, and with nitrogen can put it further. Its conduction edge passes over up to as many empty levels that are spread over fewer than ten atoms.", "run_times": ["r²SCAN and HSE06 on the channel in our DFT code, 2 runs (3 to 12 atoms): 8 to 30 s each on 16 vCPUs (AMD EPYC, Intel Xeon).", "melt, quench and vibrations of the glass with PET-MAD, 6 runs (97 atoms): 1,395 to 1,918 s each on 4 vCPUs (AMD EPYC).", "r²SCAN relaxation of the glass in our DFT code, 6 runs (97 atoms): 263 to 558 s each on 16 vCPUs (AMD EPYC, Intel Xeon).", "levels of the glass in our DFT code, once with HSE06 and twice with dielectric-dependent PBE0, 6 runs (97 atoms): 185 to 330 s each on 16 vCPUs (AMD EPYC).", "melt and quench of the film with PET-MAD, 16 runs (123 atoms): 1,360 to 2,225 s each on 4 vCPUs (AMD EPYC).", "relaxation of the sheet on the film with PET-MAD and D3, 16 runs (159 atoms): 484 to 1,127 s each on 4 vCPUs (AMD EPYC).", "r²SCAN+rVV10 relaxation of the stack in our DFT code, 16 runs (159 atoms): 62 to 156 s each on 16 vCPUs (AMD EPYC, Intel Xeon)."]}